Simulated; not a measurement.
{"formula": "YCoRh", "space_group": "Imma", "property": "magnetic moments under pressure", "method": {"name": "r²SCAN, from cells of slightly less and more volume with the shape and atoms relaxed, at 0 K", "program": "dft", "known_error": "In our tests of r²SCAN on three strongly magnetic metals, the net moment's fall with pressure was within 12% of the measured one in two of them, but three times too small in YFe₂, and in 29 crystals whose d ln m/d ln V was 1 or more, another meta-GGA found no magnetic order in half, and typically differed by a factor of two in the rest."}, "notes": ["The remaining notes are on the crystal's structure and ground state.", "r²SCAN puts the magnetic metals Cr, Fe and Co too low in energy beside many of their compounds, so one that has been made can seem unstable, most of all where that element is among its competing phases.", "r²SCAN can give a metal moments that are too large, or that the real one lacks, and can choose the wrong order."], "caution": "Some of these results are doubtful; see the notes after them.", "values": {"log_moment_slope_with_log_volume": 1.1, "hydrostatic_bulk_modulus_GPa": 133}, "structure": {"cell": {"a": 4.948, "b": 5.613, "c": 7.259}, "sites": [["Y", "4e", 0, 0.25, 0.6168], ["Co", "4c", 0.25, 0.25, 0.25], ["Rh", "4a", 0, 0, 0]], "relaxed_in": "r²SCAN", "starting_structure": "a calculated one from the Alexandria database"}, "ground_state": {"method": "r²SCAN", "program": "dft", "energy_above_hull_meV_per_atom": 93, "magnetic_order": "ferromagnetic"}, "notes_on_the_results": {"notes": ["With 2% less and more volume (steps of 0.02 in ln V), and the shape and atoms relaxed, in the same magnetic order, the pressure changes by +2.76 and −2.54 GPa, which is a bulk modulus of 133 GPa. Each 1% of volume changes a by 0.28%, b by 0.42% and c by 0.30%.", "The integral of the spin density's size, which is 0.91 μB per atom, changes by −2.31% when squeezed and by +2.10% when stretched, so d ln m/d ln V is 1.10. The net moment changes by −0.028 and +0.023 μB per formula unit.", "Its elastic constants didn't settle whether the structure is mechanically stable, and these results are for it with its symmetry kept."]}, "run_times": {"this_property": ["r²SCAN relaxation in a fixed cell, 6 runs (6 atoms, 10×10×10 k-mesh, spin-polarised): from 23 s (1 step) to 36 s (3 steps) on 16 vCPUs (Intel Xeon), summing to 3.1 min."]}}